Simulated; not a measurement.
{"formula": "Mn2CrS6", "space_group": "C2/m", "property": "phonon spectrum", "method": {"name": "harmonic phonons by finite displacements in r²SCAN+rVV10", "program": "Our DFT code for the forces and phonopy 4.13 for the interpolation, with our own scripts for the force constants and sums", "known_error": "In our tests of r²SCAN, 11 of 136 crystals with a measured structure had an imaginary mode, and in 7 crystals whose lowest mode was at 20i to 73i cm⁻¹, VASP's lay within 9 cm⁻¹ of it."}, "notes": ["The force constants are from frozen waves at 6 distinct wavevectors, on a superlattice that is at least 6 Å across.", "The electrons are smeared by 0.15 eV, which weakens any anomaly that comes from the Fermi surface.", "The zone's boundary is listed only where a wave doubles the cell.", "The k-points can move a metal's low modes far: in our tests a denser mesh raised one by half in one metal, and made a large imaginary one real in another.", "The dispersion's lines are in the reciprocal axes of the conventional cell, and run from Γ up to the wave that doubles the primitive cell. A point with * is interpolated, which is least sure for the lowest branches, and can make a real mode imaginary. On a superlattice under 10 Å across, a low mode with * can be off by half or more, as one was in our test of HfVGe.", "A negative frequency is an imaginary one.", "Wavevectors q are in the reciprocal axes of the conventional cell.", "The remaining notes are on the crystal's structure and ground state.", "Without a U, r²SCAN+rVV10 can turn an insulating sulfide or selenide with moments into a metal, as r²SCAN did GaV₄S₈ in our tests, though most such metals had no gap in HSE06 either.", "r²SCAN+rVV10 can give a metal moments that are too large, or that the real one lacks, and can choose the wrong order."], "caution": "Some of these results are doubtful; see the notes after them.", "values": {"has_imaginary_modes": true, "most_imaginary_frequency_cm-1": -130, "most_imaginary_at": "q = (1/2, 1/2, 1/2)", "highest_frequency_cm-1": 369, "optical_frequencies_at_gamma_cm-1": [98, 112, 121, 126, 147, 174, 236, 240, 246, 251, 255, 258, 270, 274, 275, 286, 286, 296, 303, 316, 321, 329, 355, 360], "frequencies_at_zone_boundary_cm-1": {"q = (1/2, 1/2, 1/2)": [-130, 110, 132, 139, 147, 161, 161, 196, 199, 250, 255, 256, 262, 265, 267, 270, 276, 292, 293, 302, 307, 311, 313, 317, 330, 345, 349], "q = (1/2, 1/2, 0)": [-112, 112, 133, 136, 151, 158, 163, 201, 204, 248, 253, 257, 262, 263, 264, 266, 278, 290, 291, 305, 307, 308, 314, 315, 333, 348, 349], "q = (1, 0, 1/2)": [24, 27, 64, 94, 107, 117, 122, 156, 182, 233, 240, 245, 254, 258, 260, 268, 273, 279, 280, 282, 291, 303, 307, 316, 337, 357, 369], "q = (1, 0, 0)": [46, 48, 65, 66, 101, 102, 136, 153, 200, 238, 238, 254, 254, 255, 258, 267, 271, 276, 289, 290, 292, 307, 320, 322, 332, 356, 357], "q = (0, 0, 1/2)": [49, 54, 67, 68, 99, 107, 137, 149, 195, 235, 238, 255, 256, 257, 259, 268, 270, 274, 288, 290, 300, 304, 317, 318, 334, 356, 361]}, "dispersion_cm-1": {"(ζ, 0, 0)": {"ζ = 0": [0, 0, 0, 98, 112, 121, 126, 147, 174, 236, 240, 246, 251, 255, 258, 270, 274, 275, 286, 286, 296, 303, 316, 321, 329, 355, 360], "ζ = 1/2*": [19, 34, 57, 77, 96, 128, 131, 144, 189, 236, 240, 249, 255, 257, 258, 271, 273, 275, 279, 289, 297, 305, 319, 323, 329, 355, 359], "ζ = 1": [46, 48, 65, 66, 101, 102, 136, 153, 200, 238, 238, 254, 254, 255, 258, 267, 271, 276, 289, 290, 292, 307, 320, 322, 332, 356, 357]}, "(0, ζ, 0)": {"ζ = 0": [0, 0, 0, 98, 112, 121, 126, 147, 174, 236, 240, 246, 251, 255, 258, 270, 274, 275, 286, 286, 296, 303, 316, 321, 329, 355, 360], "ζ = 1/2*": [-112, 112, 134, 135, 152, 159, 162, 202, 204, 250, 250, 258, 262, 262, 265, 274, 277, 282, 293, 303, 306, 312, 315, 317, 330, 348, 349], "ζ = 1": [46, 48, 65, 66, 101, 102, 136, 153, 200, 238, 238, 254, 254, 255, 258, 267, 271, 276, 289, 290, 292, 307, 320, 322, 332, 356, 357]}, "(0, 0, ζ)": {"ζ = 0": [0, 0, 0, 98, 112, 121, 126, 147, 174, 236, 240, 246, 251, 255, 258, 270, 274, 275, 286, 286, 296, 303, 316, 321, 329, 355, 360], "ζ = 1/4*": [24, 35, 57, 79, 97, 128, 133, 142, 187, 236, 239, 249, 255, 257, 260, 269, 274, 275, 279, 289, 298, 304, 318, 321, 331, 355, 361], "ζ = 1/2": [49, 54, 67, 68, 99, 107, 137, 149, 195, 235, 238, 255, 256, 257, 259, 268, 270, 274, 288, 290, 300, 304, 317, 318, 334, 356, 361]}}, "density_of_states": {"bin_width_cm-1": 20, "percent_of_modes": [0, 1, 2, 2, 3, 4, 6, 5, 3, 5, 1, 4, 13, 13, 12, 9, 9, 6, 0], "percent_imaginary": 1.8}, "mean_frequency_cm-1": null, "zero_point_energy_meV_per_atom": null, "vibrational_entropy_J_per_K_mol_atoms": null, "isochoric_heat_capacity_J_per_K_mol_atoms": null}, "structure": {"cell": {"a": 14.836, "b": 3.344, "c": 6.859, "beta": 104.89}, "sites": [["Mn", "4i", 0.3339, 0, 0.6666], ["Cr", "2a", 0, 0, 0], ["S", "4i", 0.1653, 0, 0.096], ["S", "4i", 0.1698, 0, 0.5728], ["S", "4i", 0.4956, 0, 0.7538]], "relaxed_in": "r²SCAN+rVV10", "starting_structure": "a calculated one from the Alexandria database"}, "ground_state": {"method": "r²SCAN+rVV10", "program": "our DFT code", "energy_above_hull_meV_per_atom": 48, "magnetic_order": "ferromagnetic"}, "notes_on_the_results": {"notes": ["The imaginary modes weren't calculated again with more k-points, although too few can make one where the bands are steep.", "There are imaginary modes at 2 of the 6 wavevectors that were calculated. The lowest calculated mode is 130i cm⁻¹ at q = (1/2, 1/2, 1/2). It has 63% of its kinetic energy on Cr and 36% on S. Cr moves furthest. So in r²SCAN the crystal would distort at 0 K, but that functional can invent such a mode in a magnetic metal. In our test it gave a stable ferromagnet (hcp Co) a mode of about 250i cm⁻¹ in two codes, where PBEsol has a real one at 266 cm⁻¹.", "The sums over the modes don't count as values, since they need every mode to be real. With every imaginary mode, which is 1.8% of all, taken as a real one of the same size, the sums over the zone give a mean frequency of 235 cm⁻¹, a zero-point energy of 43.7 meV per atom, and at 298 K an entropy of 25.7 and a heat capacity of 22.2 J/(K·mol of atoms). The lowest gap in the spectrum runs from 204 to 223 cm⁻¹.", "The forces are those of its calculated ferromagnetic order at 0 K."]}, "run_times": {"this_property": ["Our DFT code, r²SCAN+rVV10 single point, 81 runs (spin-polarised): from 22 s (9 atoms, 480 k-points) to 80 s (18 atoms, 240 k-points) on 16 vCPUs, summing to 73 min.", "phonopy, phonon spectrum and thermal properties from given force constants (9 atoms): 2 s on 4 vCPUs (AMD EPYC).", "phonopy, phonon density of states from given force constants (9 atoms): 2 s on 4 vCPUs (AMD EPYC).", "phonopy, phonon dispersion from given force constants (9 atoms): 2 s on 4 vCPUs (AMD EPYC).", "Together these used 20 vCPU-hours."]}}